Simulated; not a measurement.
{"formula": "NbMn2", "space_group": "P6_3/mmc", "property": "a calculation that gave no result", "of": "relaxed structure and ground state", "method": {"name": "r²SCAN", "program": "ABINIT 10.8.3", "in_general": "The crystal is relaxed with density functional theory in ABINIT, a plane-wave PAW code, using r²SCAN, a meta-GGA functional, with spin. DFT starts from a learned potential's guess (PET-MAD or PET-OMat) where that lies near the starting structure, and from the starting structure too where the guess goes far. A few collinear magnetic orders are tried wherever a moment survives, and the relaxation keeps the starting symmetry unless such an order lowers it. All this is at 0 K, for perfectly ordered crystals, without zero-point energy, spin–orbit coupling, a Hubbard U or long-range dispersion forces. ABINIT's PAW files are the JTH set, which was made with PBE."}, "notes": ["Its times may leave out other runs that it had begun."], "structure": {"relaxed_in": null, "starting_structure": "a calculated one from the Materials Project", "before_relaxation": {"space_group": "P6_3/mmc", "cell": {"a": 5.088, "c": 7.937}, "sites": [["Nb", "4f", "1/3", "2/3", 0.0601], ["Mn", "2a", 0, 0, 0], ["Mn", "6h", 0.8302, 0.6604, 0.25]]}}, "notes_on_the_results": {"notes": ["The electrons did not reach self-consistency."]}, "run_times": {"this_calculation": ["ABINIT, r²SCAN single point, with its SCF unconverged, 2 runs (12 atoms, 48 k-points, spin-polarised, light settings): 68 min each on 16 vCPUs (Intel Xeon).", "ABINIT, check of an input that wasn't run, unfinished: 2 s on 16 vCPUs (Intel Xeon).", "Together these used 36 vCPU-hours."]}}